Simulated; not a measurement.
{"formula": "Si2ON2", "space_group": "Cmc2_1", "property": "a dopant's or impurity's charge states, levels and formation energy", "of": {"defect": "Pd on Si's site"}, "series": ["Guests on Si's site in Si2ON2 (Cmc2_1)", "Pd on Si's site in different crystals"], "results": {"r²SCAN": {"method": {"name": "r²SCAN supercell at one k-point, searched from several starting structures in PBEsol, corrected for its size, and set against HSE06's band edges, with the energies of the states that are stable or nearly so from a larger supercell of 160 atoms", "program": "VASP 6.6.1 for the supercells and the alignment of the band edges, and our DFT code for the host's permittivities, gap in HSE06 and competing phases, with our own scripts for the search, the relaxations and the size correction", "known_error": "As it's run here, against 33 measured levels of 4d and 5d metals on a site (21 in Si or Ge), this method was 0.18 eV off on average, or 14% of the gap (35% at worst), and mostly too high, where guessing mid-gap is 26% off. Any that it didn't find in the gap (5) count as at its edge. That passed our mark. The tests of the method as it's run here weren't blind: the calculation, and our rules for which values count, were refined after results on those cases had been seen, though nothing was fitted to them. Formation energies were checked only for 8 interstitial 3d metals in Si, and were 0.43 eV (16%) from measured ones on average, and mostly too low.", "formation_energies": "They are VASP's, all lowered by 0.05 eV, which is our DFT code's difference from it on single points at a charge of −1, each with its own elements. That is because VASP's PAW files here are lighter."}, "values": {"host_band_gap_in_HSE06_eV": 6.62, "stable_charges": [2, 1, 0, -1, -2, -3, -4], "further_charges_may_be_stable": true, "transition_levels": [{"charges": "+2/+1", "above_valence_band_eV": 0.03, "below_conduction_band_eV": 6.59}, {"charges": "+1/0", "above_valence_band_eV": 1.08, "below_conduction_band_eV": 5.54}, {"charges": "0/-1", "above_valence_band_eV": 2.12, "below_conduction_band_eV": 4.5}, {"charges": "-1/-2", "above_valence_band_eV": 3.85, "below_conduction_band_eV": 2.76}, {"charges": "-2/-3", "above_valence_band_eV": 4.93, "below_conduction_band_eV": 1.68}, {"charges": "-3/-4", "above_valence_band_eV": 5.6, "below_conduction_band_eV": 1.01}], "formation_energy_with_fermi_level_at_valence_band_top_eV": {"+2": 7.01, "+1": 7.04, "0": 8.12, "-1": 10.23, "-2": 14.09, "-3": 19.02, "-4": 24.63}, "formation_energy_with_fermi_level_in_mid_gap_eV": 6.93, "growth_for_these_energies": {"favours_the_defect": "most", "chemical_potentials_from_elements_at_0_K_eV": {"Pd": -0.25, "Si": -1.69}, "in_equilibrium_with": ["N₂ gas at 1000 K and 1 bar", "solid Pd₃Si from the Materials Project", "solid SiO₂ from the Materials Project"]}, "unpaired_electrons": {"+2": 0, "+1": 1, "0": null, "-1": 1, "-2": null, "-3": 1, "-4": 0}, "capture_of_a_carrier": {"charge_before": -2, "captures": "hole", "zero_phonon_line_eV": 3.85, "relaxation_energy_eV": 0.77, "mean_phonon_energy_meV": 82, "huang_rhys_factor": 9.3, "classical_barrier_to_nonradiative_capture_eV": 3.12, "emission_peak_if_radiative_eV": 3.09, "emission_width_at_300_K_eV": 0.62}}, "bader_charges": {"method": "Bader's partition of r²SCAN's density in our DFT code, on VASP's structures and spins, in units of e. They are usually much smaller than formal charges.", "by_the_cell's_charge": {"+2": {"guest": 1.3, "atom_that_it_replaces": 3.26, "nearest_neighbours": [{"element": "O", "count": 1, "mean_charge": -1.13, "in_the_perfect_crystal": -1.7}, {"element": "N", "count": 3, "mean_charge": -1.64, "in_the_perfect_crystal": -2.41}]}, "+1": {"guest": 1.23, "atom_that_it_replaces": 3.26, "nearest_neighbours": [{"element": "O", "count": 1, "mean_charge": -1.22, "in_the_perfect_crystal": -1.7}, {"element": "N", "count": 3, "mean_charge": -1.74, "in_the_perfect_crystal": -2.41}]}, "0": {"guest": 1.16, "atom_that_it_replaces": 3.26, "nearest_neighbours": [{"element": "O", "count": 1, "mean_charge": -1.34, "in_the_perfect_crystal": -1.7}, {"element": "N", "count": 3, "mean_charge": -1.88, "in_the_perfect_crystal": -2.41}]}, "−1": {"guest": 1.02, "atom_that_it_replaces": 3.26, "nearest_neighbours": [{"element": "O", "count": 1, "mean_charge": -1.4, "in_the_perfect_crystal": -1.7}, {"element": "N", "count": 3, "mean_charge": -2.03, "in_the_perfect_crystal": -2.41}]}, "−2": {"guest": 0.75, "atom_that_it_replaces": 3.26, "nearest_neighbours": [{"element": "O", "count": 1, "mean_charge": -1.44, "in_the_perfect_crystal": -1.7}, {"element": "N", "count": 3, "mean_charge": -2.16, "in_the_perfect_crystal": -2.41}]}, "−3": {"guest": 0.33, "atom_that_it_replaces": 3.26, "nearest_neighbours": [{"element": "Si", "count": 1, "mean_charge": 3.03, "in_the_perfect_crystal": 3.26}, {"element": "O", "count": 1, "mean_charge": -1.41, "in_the_perfect_crystal": -1.7}, {"element": "N", "count": 3, "mean_charge": -2.23, "in_the_perfect_crystal": -2.41}]}, "−4": {"guest": -0.09, "atom_that_it_replaces": 3.26, "nearest_neighbours": [{"element": "Si", "count": 1, "mean_charge": 2.92, "in_the_perfect_crystal": 3.26}, {"element": "O", "count": 1, "mean_charge": -1.5, "in_the_perfect_crystal": -1.7}, {"element": "N", "count": 3, "mean_charge": -2.29, "in_the_perfect_crystal": -2.41}]}}}, "second_code": {"method": "Our DFT code repeated the stable states in r²SCAN as single points on VASP's structures and spins, with its own PAW files and its own energies of the elements. It then searched each for a lower electronic state, with the spin free and the atoms held. The structures, the band edges, any change in a larger supercell and any hydrogen-like estimate are taken from the first calculation, so those aren't checked.", "levels_above_valence_band": {"(+2/+1)": {"VASP_eV": 0.03, "dft_eV": 0.03, "difference_as_percent_of_the_gap": 0.1}, "(+1/0)": {"VASP_eV": 1.08, "dft_eV": 1.09, "difference_as_percent_of_the_gap": 0.1}, "(0/−1)": {"VASP_eV": 2.12, "dft_eV": 2.09, "difference_as_percent_of_the_gap": -0.4}, "(−1/−2)": {"VASP_eV": 3.85, "dft_eV": 3.82, "difference_as_percent_of_the_gap": -0.6}, "(−2/−3)": {"VASP_eV": 4.93, "dft_eV": 4.93, "difference_as_percent_of_the_gap": 0.0}, "(−3/−4)": {"VASP_eV": 5.6, "dft_eV": 5.59, "difference_as_percent_of_the_gap": -0.2}}, "formation_energy_from_the_elements_in_mid_gap": {"VASP_eV": 8.42, "dft_eV": 8.37, "difference_as_percent": -0.6}, "search_by_charge": {"+2": "It found no state more than 0.05 eV lower.", "+1": "It found no state more than 0.05 eV lower.", "0": "It found no state more than 0.05 eV lower.", "−1": "It found no state more than 0.05 eV lower.", "−2": "It found no state more than 0.05 eV lower.", "−3": "It found no state more than 0.05 eV lower.", "−4": "It found no state more than 0.05 eV lower."}}, "g0w0": {"method": "Our DFT code ran G₀W₀ from r²SCAN, without spin–orbit coupling, on the host's own cell, with a k-mesh of 3×3×3, and on the defect's closed shells, with the supercell's 80 sites and one k-point. A closed shell's quasiparticle gives the level with the atoms held, and our own code corrects that for the cell's size, taking its charge as a point. VASP's energy of the relaxation that follows is added where an electron leaves, and subtracted where one arrives. A level that takes several electrons at once is the mean of its steps. These levels weren't converged in the cell's size or checked against measurements, and a d or f level can depend strongly on the functional from which G₀W₀ starts.", "host's_gap_eV": 7.62, "levels": {"(+2/+1)": {"r²SCAN's_level_as_percent_of_HSE06's_gap": 0, "doubt": "Our DFT code warned of this quasiparticle, or it mixes several of r²SCAN's orbitals.", "G₀W₀'s_level_above_its_valence_band_eV": 0.14, "as_percent_of_its_gap": 2, "steps": [{"from_charge": 2, "to_charge": 1, "G₀W₀'s_level_with_the_atoms_held_eV": 0.55, "r²SCAN's_relaxation_energy_eV": 0.54, "change_in_a_larger_supercell_eV": 0.13}]}, "(+1/0)": {"r²SCAN's_level_as_percent_of_HSE06's_gap": 16, "doubt": "Our DFT code warned of this quasiparticle, or it mixes several of r²SCAN's orbitals.", "G₀W₀'s_level_above_its_valence_band_eV": 1.49, "as_percent_of_its_gap": 20, "steps": [{"from_charge": 0, "to_charge": 1, "G₀W₀'s_level_with_the_atoms_held_eV": 0.86, "r²SCAN's_relaxation_energy_eV": 0.54, "change_in_a_larger_supercell_eV": 0.09}]}, "(0/−1)": {"r²SCAN's_level_as_percent_of_HSE06's_gap": 32, "G₀W₀'s_level_above_its_valence_band_eV": 2.38, "as_percent_of_its_gap": 31, "steps": [{"from_charge": 0, "to_charge": -1, "G₀W₀'s_level_with_the_atoms_held_eV": 3.1, "r²SCAN's_relaxation_energy_eV": 0.69, "change_in_a_larger_supercell_eV": -0.04}]}, "(−1/−2)": {"r²SCAN's_level_as_percent_of_HSE06's_gap": 58, "G₀W₀'s_level_above_its_valence_band_eV": 4.38, "as_percent_of_its_gap": 57, "steps": [{"from_charge": -2, "to_charge": -1, "G₀W₀'s_level_with_the_atoms_held_eV": 3.73, "r²SCAN's_relaxation_energy_eV": 0.77, "change_in_a_larger_supercell_eV": -0.12}]}, "(−2/−3)": {"r²SCAN's_level_as_percent_of_HSE06's_gap": 75, "G₀W₀'s_level_above_its_valence_band_eV": 5.37, "as_percent_of_its_gap": 70, "steps": [{"from_charge": -2, "to_charge": -3, "G₀W₀'s_level_with_the_atoms_held_eV": 6.62, "r²SCAN's_relaxation_energy_eV": 1.15, "change_in_a_larger_supercell_eV": -0.11}]}, "(−3/−4)": {"r²SCAN's_level_as_percent_of_HSE06's_gap": 85, "G₀W₀'s_level_above_its_valence_band_eV": 6.22, "as_percent_of_its_gap": 82, "steps": [{"from_charge": -4, "to_charge": -3, "G₀W₀'s_level_with_the_atoms_held_eV": 5.56, "r²SCAN's_relaxation_energy_eV": 0.66}]}}}}, "HSE06": {"method": {"name": "HSE06 supercell at one k-point, with the atoms relaxed from where r²SCAN left them after a search in PBEsol, and also from where the other hybrid did, and corrected for its size, with r²SCAN's changes of energy in a larger supercell of 160 atoms", "program": "Our DFT code, after the semilocal runs in VASP 6.6.1, with our own scripts for the search, the relaxations and the size correction", "known_error": "As it's run here, against 33 measured levels of 4d and 5d metals on a site (21 in Si or Ge), this method was 0.12 eV off on average, or 10% of the gap (32% at worst), and mostly too high, where guessing mid-gap is 26% off. Any that it didn't find in the gap (6) count as at its edge. That passed our mark. The tests of the method as it's run here weren't blind: the calculation, and our rules for which values count, were refined after results on those cases had been seen, though nothing was fitted to them."}, "values": {"host_band_gap_eV": 6.6, "stable_charges": [1, 0, -1, -2, -3, -4], "further_charges_may_be_stable": true, "transition_levels": [{"charges": "+1/0", "above_valence_band_eV": 0.64, "below_conduction_band_eV": 5.96}, {"charges": "0/-1", "above_valence_band_eV": 1.81, "below_conduction_band_eV": 4.78}, {"charges": "-1/-2", "above_valence_band_eV": 3.58, "below_conduction_band_eV": 3.01}, {"charges": "-2/-3", "above_valence_band_eV": 4.99, "below_conduction_band_eV": 1.61}, {"charges": "-3/-4", "above_valence_band_eV": 5.51, "below_conduction_band_eV": 1.08}], "capture_of_a_carrier": {"charge_before": -2, "captures": "hole", "zero_phonon_line_eV": 3.58, "relaxation_energy_eV": 0.8, "mean_phonon_energy_meV": 87, "huang_rhys_factor": 9.2, "classical_barrier_to_nonradiative_capture_eV": 2.4, "emission_peak_if_radiative_eV": 2.78, "emission_width_at_300_K_eV": 0.65}}}, "DD-RSH-CAM": {"method": {"name": "DD-RSH-CAM supercell at one k-point, with the atoms relaxed from where r²SCAN left them after a search in PBEsol, and also from where the other hybrid did, and corrected for its size, with r²SCAN's changes of energy in a larger supercell of 160 atoms", "program": "Our DFT code, after the semilocal runs in VASP 6.6.1, with our own scripts for the search, the relaxations and the size correction", "known_error": "As it's run here, against 31 measured levels of 4d and 5d metals on a site (21 in Si or Ge), this method was 0.17 eV off on average, or 13% of the gap (32% at worst), and mostly too high, where guessing mid-gap is 25% off. Any that it didn't find in the gap (6) count as at its edge. That passed our mark. It gave no value for 2 more. The tests of the method as it's run here weren't blind: the calculation, and our rules for which values count, were refined after results on those cases had been seen, though nothing was fitted to them."}, "values": {"host_band_gap_eV": 8.13, "stable_charges": [2, 1, 0, -1, -2, -3, -4], "further_charges_may_be_stable": true, "transition_levels": [{"charges": "+2/+1", "above_valence_band_eV": 0.78, "below_conduction_band_eV": 7.35}, {"charges": "+1/0", "above_valence_band_eV": 1.45, "below_conduction_band_eV": 6.67}, {"charges": "0/-1", "above_valence_band_eV": 2.47, "below_conduction_band_eV": 5.66}, {"charges": "-1/-2", "above_valence_band_eV": 4.28, "below_conduction_band_eV": 3.85}, {"charges": "-2/-3", "above_valence_band_eV": 6.41, "below_conduction_band_eV": 1.72}, {"charges": "-3/-4", "above_valence_band_eV": 6.66, "below_conduction_band_eV": 1.47}], "capture_of_a_carrier": {"charge_before": -2, "captures": "hole", "zero_phonon_line_eV": 4.28, "relaxation_energy_eV": 0.9, "mean_phonon_energy_meV": 99, "huang_rhys_factor": 9.1, "classical_barrier_to_nonradiative_capture_eV": 3.17, "emission_peak_if_radiative_eV": 3.38, "emission_width_at_300_K_eV": 0.72}}}}, "agreement": "The functionals r²SCAN, HSE06 and DD-RSH-CAM agree that this defect can turn positive (a donor level) or negative (an acceptor level), but not on its charges: in r²SCAN and DD-RSH-CAM it is stable at a charge of +2, +1, 0, −1, −2, −3 and −4; in HSE06 at +1, 0, −1, −2, −3 and −4. A level counts here however deep it is, and needn't dope the crystal. Further charges may be stable in each. Of the levels that can be compared, (+2/+1) differs most: r²SCAN and DD-RSH-CAM put it 0% and 10% of the way up their gaps, and differ by 10% of the gap. These results aren't independent: the hybrids start from r²SCAN's structures and spins, or from each other's, and try no other charge, and r²SCAN takes HSE06's band edges. At a charge of −2 their spins differ, with a net moment of 0 μB in r²SCAN, 0 μB in HSE06 and 2 μB in DD-RSH-CAM.", "formation_energy_from_the_elements_in_mid_gap": {"about": "The guest comes from its element at 0 K, and any atom that it replaces returns to its own, so no compound limits their chemical potentials. The Fermi level is in the middle of HSE06's gap, and each method has its own lowest charge there. The elements have r²SCAN's structures and magnetic orders in each method, but for weak moments and moves worth under 0.05 eV, and any change that r²SCAN found in a larger supercell is added in each. Unless it's noted otherwise, the r²SCAN and rev-vdW-DF2 values are VASP's, shifted by our DFT code's difference from it on single points in r²SCAN. The HSE06 value comes from the same code and supercells as its levels, with no dispersion forces. The rev-vdW-DF2 value comes from single points in VASP on r²SCAN's structures and spins, at each charge within 0.5 eV of the lowest in r²SCAN. HSE06's and rev-vdW-DF2's formation energies haven't been checked against measurements. HSE06's value rests on elemental Pd, and a hybrid is poorly suited to a metal with partly filled d bands.", "r²SCAN": {"program": "VASP, shifted towards our DFT code", "charge": -1, "energy_eV": 8.37}, "HSE06": {"program": "our DFT code", "charge": -1, "energy_eV": 8.24, "by_charge_with_fermi_level_at_valence_band_top_eV": {"+1": 9.09, "0": 9.72, "−1": 11.54, "−2": 15.12, "−3": 20.11, "−4": 25.62}}, "rev-vdW-DF2": {"program": "VASP, shifted towards our DFT code", "charge": -1, "energy_eV": 7.93}, "agreement": {"on_the_sign": "they agree", "spread_eV": 0.44, "spread_as_percent_of_the_mean_size": 5}}, "explaining_quantities": {"about": "These are for the first supercell, and the charges that came out stable, except those whose energy is only an estimate. Each functional relaxes from the last one's structure, and stops once it's predicted to gain under 8 meV more (16 in r²SCAN, after its first step), so distances may be a few hundredths of an Å off its own minimum, or still the last one's. One k-point can split bonds that should be equal, by as much as 6% for a soft centre in a narrow gap, and so a splitting of that size doesn't show a real distortion. A guest's move off its site may be false too. Orbitals are Kohn–Sham ones at the supercell's one k-point, which misses the band edges, and count from that functional's own valence-band top with no correction for the cell's charge, so they aren't transition levels. The nearest atoms needn't all be bonded.", "host_band_edges_on_r²SCAN's_structure_with_the_mean_potentials_aligned": {"r²SCAN": {"valence_band_top_eV": 0.0, "conduction_band_bottom_eV": 5.63}, "HSE06": {"valence_band_top_eV": -0.72, "conduction_band_bottom_eV": 5.9}}, "host_static_permittivity_in_r²SCAN_principal_values": [5.4, 6.1, 6.5], "r²SCAN": {"moments_and_shares": "within VASP's atomic spheres", "nearest_atoms_of_the_replaced_atom_Å": {"O": [1.62], "N": [1.72, 1.72, 1.73]}, "by_charge": {"+2": {"nearest_atoms_Å": {"O": [1.86], "N": [1.91, 1.92, 1.96]}, "guest_off_its_site_Å": 0.2, "largest_move_of_a_host_atom_Å": 0.51, "the_cell's_moment_μB": 0, "highest_filled_orbital": {"eV": -0.22, "percent_on_the_guest": 2}, "lowest_empty_orbital": {"eV": 0.12, "percent_on_the_guest": 37}}, "+1": {"nearest_atoms_Å": {"O": [1.9], "N": [1.94, 1.96, 1.96]}, "guest_off_its_site_Å": 0.28, "largest_move_of_a_host_atom_Å": 0.61, "the_cell's_moment_μB": 1, "moment_on_the_guest_μB": 0.34, "highest_filled_orbital": {"eV": -0.12, "percent_on_the_guest": 29}, "lowest_empty_orbital": {"eV": 0.63, "percent_on_the_guest": 41}}, "0": {"is_settled": false, "nearest_atoms_Å": {"O": [1.95], "N": [1.97, 1.98, 1.99]}, "guest_off_its_site_Å": 0.37, "largest_move_of_a_host_atom_Å": 0.73, "the_cell's_moment_μB": 0, "highest_filled_orbital": {"eV": 0.54, "percent_on_the_guest": 37}, "lowest_empty_orbital": {"eV": 1.14, "percent_on_the_guest": 52}}, "-1": {"nearest_atoms_Å": {"N": [1.97, 2.07, 2.09], "O": [1.97]}, "guest_off_its_site_Å": 0.45, "largest_move_of_a_host_atom_Å": 0.79, "the_cell's_moment_μB": 1, "moment_on_the_guest_μB": 0.52, "highest_filled_orbital": {"eV": 1.21, "percent_on_the_guest": 52}, "lowest_empty_orbital": {"eV": 2.32, "percent_on_the_guest": 62}}, "-2": {"is_settled": false, "nearest_atoms_Å": {"N": [1.97, 2.16, 2.27], "O": [1.99]}, "guest_off_its_site_Å": 0.57, "largest_move_of_a_host_atom_Å": 0.9, "the_cell's_moment_μB": 0, "highest_filled_orbital": {"eV": 2.48, "percent_on_the_guest": 68}, "lowest_empty_orbital": {"eV": 3.34, "percent_on_the_guest": 66}}, "-3": {"nearest_atoms_Å": {"O": [2.04], "N": [2.05, 2.22, 2.36], "Si": [2.31]}, "guest_off_its_site_Å": 0.74, "largest_move_of_a_host_atom_Å": 1.28, "the_cell's_moment_μB": 1, "moment_on_the_guest_μB": 0.55, "highest_filled_orbital": {"eV": 2.51, "percent_on_the_guest": 58}, "lowest_empty_orbital": {"eV": 3.58, "percent_on_the_guest": 69}}, "-4": {"nearest_atoms_Å": {"O": [2.07], "N": [2.1, 2.34, 2.35], "Si": [2.18]}, "guest_off_its_site_Å": 0.82, "largest_move_of_a_host_atom_Å": 1.48, "the_cell's_moment_μB": 0, "highest_filled_orbital": {"eV": 3.05, "percent_on_the_guest": 73}, "lowest_empty_orbital": {"eV": 5.65, "percent_on_the_guest": 51}}}}, "HSE06": {"moments_and_shares": "Hirshfeld's and Voronoi's, in our DFT code", "nearest_atoms_of_the_replaced_atom_Å": {"O": [1.62], "N": [1.72, 1.72, 1.73]}, "by_charge": {"+1": {"nearest_atoms_Å": {"O": [1.88], "N": [1.9, 1.93, 1.93]}, "guest_off_its_site_Å": 0.27, "largest_move_of_a_host_atom_Å": 0.56, "the_cell's_moment_μB": 1, "moment_on_the_guest_μB": 0.32, "highest_filled_orbital": {"eV": -0.17, "percent_on_the_guest": 2}, "lowest_empty_orbital": {"eV": 1.42, "percent_on_the_guest": 28}}, "0": {"nearest_atoms_Å": {"O": [1.92], "N": [1.94, 1.96, 1.96]}, "guest_off_its_site_Å": 0.36, "largest_move_of_a_host_atom_Å": 0.69, "the_cell's_moment_μB": 0, "highest_filled_orbital": {"eV": 0.36, "percent_on_the_guest": 20}, "lowest_empty_orbital": {"eV": 2.14, "percent_on_the_guest": 42}}, "-1": {"nearest_atoms_Å": {"O": [1.94], "N": [1.95, 2.04, 2.06]}, "guest_off_its_site_Å": 0.43, "largest_move_of_a_host_atom_Å": 0.75, "the_cell's_moment_μB": 1, "moment_on_the_guest_μB": 0.54, "highest_filled_orbital": {"eV": 1.06, "percent_on_the_guest": 35}, "lowest_empty_orbital": {"eV": 3.38, "percent_on_the_guest": 51}}, "-2": {"nearest_atoms_Å": {"N": [1.95, 2.15, 2.25], "O": [1.96]}, "guest_off_its_site_Å": 0.55, "largest_move_of_a_host_atom_Å": 0.84, "the_cell's_moment_μB": 0, "highest_filled_orbital": {"eV": 2.29, "percent_on_the_guest": 49}, "lowest_empty_orbital": {"eV": 4.57, "percent_on_the_guest": 54}}, "-3": {"nearest_atoms_Å": {"O": [2.02], "N": [2.03, 2.21, 2.36], "Si": [2.36]}, "guest_off_its_site_Å": 0.72, "largest_move_of_a_host_atom_Å": 1.23, "the_cell's_moment_μB": 1, "moment_on_the_guest_μB": 0.63, "highest_filled_orbital": {"eV": 2.69, "percent_on_the_guest": 44}, "lowest_empty_orbital": {"eV": 4.95, "percent_on_the_guest": 55}}, "-4": {"nearest_atoms_Å": {"O": [2.06], "N": [2.09, 2.35, 2.35], "Si": [2.16]}, "guest_off_its_site_Å": 0.83, "largest_move_of_a_host_atom_Å": 1.48, "the_cell's_moment_μB": 0, "highest_filled_orbital": {"eV": 3.04, "percent_on_the_guest": 55}, "lowest_empty_orbital": {"eV": 6.74, "percent_on_the_guest": 30}}}}, "DD-RSH-CAM": {"moments_and_shares": "Hirshfeld's and Voronoi's, in our DFT code", "nearest_atoms_of_the_replaced_atom_Å": {"O": [1.61], "N": [1.72, 1.72, 1.73]}, "by_charge": {"+2": {"nearest_atoms_Å": {"O": [1.86], "N": [1.93, 2.03, 2.06]}, "guest_off_its_site_Å": 0.48, "largest_move_of_a_host_atom_Å": 0.65, "the_cell's_moment_μB": 0, "moment_on_the_guest_μB": -0.52, "highest_filled_orbital": {"eV": -0.23, "percent_on_the_guest": 0}, "lowest_empty_orbital": {"eV": 3.23, "percent_on_the_guest": 11}}, "+1": {"nearest_atoms_Å": {"O": [1.87], "N": [1.93, 1.94, 1.94]}, "guest_off_its_site_Å": 0.34, "largest_move_of_a_host_atom_Å": 0.65, "the_cell's_moment_μB": 1, "moment_on_the_guest_μB": 0.12, "highest_filled_orbital": {"eV": -0.2, "percent_on_the_guest": 1}, "lowest_empty_orbital": {"eV": 3.33, "percent_on_the_guest": 22}}, "0": {"nearest_atoms_Å": {"O": [1.91], "N": [1.92, 1.93, 1.95]}, "guest_off_its_site_Å": 0.34, "largest_move_of_a_host_atom_Å": 0.7, "the_cell's_moment_μB": 0, "highest_filled_orbital": {"eV": 0.16, "percent_on_the_guest": 14}, "lowest_empty_orbital": {"eV": 3.85, "percent_on_the_guest": 44}}, "-1": {"nearest_atoms_Å": {"O": [1.92], "N": [1.94, 2.03, 2.05]}, "guest_off_its_site_Å": 0.43, "largest_move_of_a_host_atom_Å": 0.74, "the_cell's_moment_μB": 1, "moment_on_the_guest_μB": 0.59, "highest_filled_orbital": {"eV": 0.8, "percent_on_the_guest": 27}, "lowest_empty_orbital": {"eV": 5.26, "percent_on_the_guest": 51}}, "-2": {"nearest_atoms_Å": {"O": [2.01], "N": [2.04, 2.1, 2.11]}, "guest_off_its_site_Å": 0.41, "largest_move_of_a_host_atom_Å": 0.86, "the_cell's_moment_μB": 2, "moment_on_the_guest_μB": 1.43, "highest_filled_orbital": {"eV": 1.99, "percent_on_the_guest": 35}, "lowest_empty_orbital": {"eV": 6.83, "percent_on_the_guest": 65}}, "-3": {"nearest_atoms_Å": {"O": [2.03], "N": [2.04, 2.26, 2.41]}, "guest_off_its_site_Å": 0.7, "largest_move_of_a_host_atom_Å": 1.06, "the_cell's_moment_μB": 1, "moment_on_the_guest_μB": 0.77, "highest_filled_orbital": {"eV": 3.23, "percent_on_the_guest": 48}, "lowest_empty_orbital": {"eV": 8.03, "percent_on_the_guest": 47}}, "-4": {"nearest_atoms_Å": {"O": [2.03], "N": [2.1, 2.37, 2.38], "Si": [2.18]}, "guest_off_its_site_Å": 0.84, "largest_move_of_a_host_atom_Å": 1.48, "the_cell's_moment_μB": 0, "highest_filled_orbital": {"eV": 3.14, "percent_on_the_guest": 50}, "lowest_empty_orbital": {"eV": 8.51, "percent_on_the_guest": 21}}}}}, "structure": {"host": {"relaxed_in": "r²SCAN", "relaxed_by": "our DFT code", "cell": {"a": 8.885, "b": 5.501, "c": 4.856}, "sites": [["Si", "8b", 0.1768, 0.1507, 0], ["O", "4a", 0, 0.2111, 0.0515], ["N", "8b", 0.2182, 0.1241, 0.6551]], "starting_structure": "a measured one from the Crystallography Open Database"}, "defect_in_r²SCAN": {"supercell_vectors_Å": [[8.885, -5.501, 0.0], [-8.885, -5.501, 0.0], [0.0, -5.501, -9.712]], "the_16_nearest_atoms_from_the_guest_by_charge_Å": {"+2": [["O", -1.71, 0.59, 0.43], ["N", 0.76, -0.37, -1.72], ["N", 1.3, 1.15, 0.82], ["N", 0.43, -1.74, 0.78], ["Si", 0.17, -1.85, -2.42], ["Si", 1.56, 1.01, -2.44], ["Si", 0.13, -1.79, 2.51], ["Si", 1.52, 2.69, 0.0], ["Si", 1.53, 0.94, 2.54], ["N", 1.05, 2.44, -1.63], ["O", -1.4, -1.93, -2.07], ["Si", -3.19, -0.08, 0.06], ["Si", 1.46, -2.91, -0.01], ["N", 0.54, -0.28, 3.2], ["N", 1.04, -3.09, -1.66], ["O", -1.44, -2.08, 2.74]], "+1": [["O", -1.63, 0.65, 0.75], ["N", 0.88, -0.34, -1.69], ["N", 0.46, -1.72, 0.82], ["N", 1.3, 1.18, 0.86], ["Si", 0.28, -1.8, -2.38], ["O", -1.29, -1.9, -2.03], ["Si", 1.65, 1.05, -2.38], ["Si", -3.07, 0.04, 0.2], ["Si", 0.18, -1.73, 2.55], ["Si", 1.55, 2.7, 0.07], ["N", 1.11, 2.48, -1.58], ["Si", 1.57, 1.0, 2.56], ["Si", 1.53, -2.84, 0.05], ["N", 0.62, -0.23, 3.27], ["N", -3.24, -0.12, -1.51], ["N", 1.16, -3.04, -1.61]], "0, not settled": [["O", -1.55, 0.59, 1.04], ["N", 0.5, -1.69, 0.88], ["N", 1.04, -0.34, -1.65], ["N", 1.33, 1.16, 0.91], ["Si", 0.42, -1.75, -2.31], ["O", -1.17, -1.87, -1.94], ["Si", -2.95, 0.09, 0.35], ["Si", 1.74, 1.03, -2.31], ["Si", 0.24, -1.7, 2.59], ["Si", 1.61, 2.67, 0.14], ["N", 1.18, 2.48, -1.52], ["Si", 1.62, 1.0, 2.59], ["Si", 1.59, -2.8, 0.12], ["N", -3.1, -0.06, -1.38], ["N", 0.7, -0.22, 3.34], ["N", 1.24, -3.04, -1.54]], "-1": [["N", 1.06, -0.33, -1.63], ["O", -1.51, 0.56, 1.14], ["N", 0.52, -1.77, 0.93], ["N", 1.43, 1.19, 0.96], ["Si", -2.87, 0.06, 0.41], ["Si", 0.49, -1.77, -2.27], ["O", -1.11, -1.95, -1.97], ["Si", 1.79, 1.02, -2.26], ["Si", 0.3, -1.72, 2.61], ["Si", 1.69, 2.66, 0.19], ["N", 1.29, 2.5, -1.49], ["Si", 1.69, 1.0, 2.6], ["Si", 1.62, -2.82, 0.19], ["N", -3.03, -0.1, -1.33], ["N", 0.78, -0.24, 3.37], ["N", 1.32, -3.05, -1.49]], "-2, not settled": [["N", 1.1, -0.33, -1.6], ["O", -1.41, 0.58, 1.27], ["N", 0.58, -1.84, 0.98], ["N", 1.65, 1.19, 1.0], ["Si", -2.7, 0.05, 0.47], ["Si", 0.58, -1.78, -2.22], ["O", -1.02, -2.05, -2.02], ["Si", 1.88, 1.0, -2.2], ["Si", 0.42, -1.73, 2.63], ["N", -2.91, -0.13, -1.29], ["N", 1.43, 2.5, -1.45], ["Si", 1.84, 2.64, 0.25], ["Si", 1.69, -2.84, 0.25], ["Si", 1.84, 0.99, 2.62], ["N", 0.92, -0.25, 3.41], ["N", -3.04, -1.53, 1.1]], "-3": [["O", -1.26, 0.19, 1.6], ["N", 0.99, -0.3, -1.76], ["N", 0.87, -1.84, 0.88], ["Si", -2.29, -0.15, 0.31], ["N", 1.89, 1.1, 0.89], ["Si", 0.69, -1.82, -2.33], ["Si", 0.64, -1.79, 2.52], ["Si", 1.97, 0.91, -2.31], ["N", -2.8, -0.33, -1.47], ["O", -0.88, -2.26, -2.18], ["Si", 2.05, 2.55, 0.14], ["N", 1.66, 2.45, -1.57], ["Si", 2.05, 0.91, 2.5], ["N", -2.8, -1.73, 0.92], ["Si", 1.9, -2.89, 0.13], ["N", 1.14, -0.33, 3.31]], "-4": [["O", -1.26, -0.15, 1.63], ["N", 0.94, -0.3, -1.85], ["Si", -2.17, -0.21, 0.07], ["N", 1.94, 1.05, 0.78], ["N", 1.17, -1.86, 0.84], ["Si", 0.73, -1.84, -2.41], ["Si", 0.83, -1.87, 2.42], ["Si", 2.0, 0.84, -2.39], ["Si", 2.11, 2.49, 0.03], ["N", -2.78, -0.41, -1.69], ["N", -2.71, -1.79, 0.71], ["Si", 2.15, 0.86, 2.39], ["O", -0.83, -2.34, -2.31], ["N", 1.74, 2.41, -1.68], ["N", 1.27, -0.39, 3.22], ["Si", -2.11, -1.62, 2.31]]}}}, "notes": {"on all the methods": ["Charges from +2 to −4 were calculated, in a supercell of 80 atoms whose images lie 10.4 Å apart. There, at one mean-value k-point, away from Γ, VASP relaxed 117 defect structures with PBEsol, and then, with r²SCAN, the best at each charge that the defect held. A relaxation stops, often at its first step in the second functional, once it is predicted to gain under 4 meV more in the first or 8 meV in the second (16 after its first step), and that gain is counted. One that runs out of steps may have up to 50 meV left. The size correction (after Kumagai and Oba) uses a static permittivity of 5.4 to 6.5 by axis. Of the structures in PBEsol, 60 began from random distortions, at charges of +2, +1, 0, −1, −2, −3 and −4. Where PBEsol left other forms near the best there, the lowest few were relaxed in r²SCAN too. Last, four in PBEsol began from the best structure of a nearby charge. That stage, with its finds carried to nearby charges, lowered the first supercell's own state by 0.67 eV at −4.", "Only the nearest neighbours are listed, so longer bonds may be left out.", "Every value leaves out spin–orbit coupling, which in r²SCAN hardly changes the host's gap.", "The host was relaxed with its symmetry kept. On a coarser k-mesh that both codes took, VASP's gap with the supercell's PAW files differs from our DFT code's in HSE06 by +0.005 eV (+0.1%), and in DD-RSH-CAM by +0.015 eV (+0.2%).", "DD-RSH-CAM's share of exact exchange comes from the electronic permittivity in r²SCAN, and wasn't made self-consistent. Fitted to the screening in the random-phase approximation on r²SCAN's bands, its inverse range is 1.41 Å⁻¹.", "The search can still miss a lower structure. In 91 settled defects of a random sample, twelve further random starting structures at each charge that they held lowered the least energy at some Fermi level by over 0.1 eV in 11, in r²SCAN's first supercell. The median of those falls was 0.4 eV (17% of the gap), and the largest 1.9 eV. Counting unstable charges too, 27 of 424 states fell by over 0.1 eV. This record's values include no such further random structures.", "To scale any error here, 0.1 eV is 1.5% of this crystal's gap in HSE06. The tests and other runs of ours that the methods' notes cite mostly used earlier builds of the programs."], "on r²SCAN": ["Aligned by the mean electrostatic potential, HSE06's valence-band top lies 0.72 eV below r²SCAN's, and its conduction-band bottom 0.27 eV above r²SCAN's, whose gap is 5.63 eV with the supercell's settings. Unless it is said below, a deep level stays put while those edges move, so its depth changes by that edge's shift.", "With r²SCAN, VASP also relaxed the states that are stable or nearly so in a larger supercell, of 160 atoms whose images lie 13.2 Å apart, and corrected them likewise. That changed their energies by −0.12 eV at +2, 0.00 eV at +1, +0.09 eV at 0, +0.06 eV at −1, −0.06 eV at −2, −0.16 eV at −3 and −0.16 eV at −4. The results include those changes, while the structures and the relaxation that follows a capture are the first cell's. Any other charge takes the change of the nearest one that was repeated. Counting from the valence-band top, the first cell alone gave (+1/0) at 0.99 eV; (0/−1) at 2.15 eV; (−1/−2) at 3.97 eV; (−2/−3) at 5.04 eV; (−3/−4) at 5.60 eV. A still larger cell might move (+2/+1), (−1/−2) and (−2/−3) by up to as much again, either way.", "At a charge of −2, it has 3 N at 1.97 to 2.27 Å and 1 O at 1.99 Å, where Si had 1 O at 1.62 Å and 3 N at 1.72 Å, and lies 0.6 Å off the site, and one O atom has moved 0.9 Å away from the defect's site. At a charge of −3, with one unpaired electron and 68% of the atoms' spin on one Pd, it has 1 O at 2.04 Å, 3 N at 2.05 to 2.36 Å and 1 Si at 2.31 Å, where Si had 1 O at 1.62 Å and 3 N at 1.72 Å, and lies 0.7 Å off the site, and one O atom has moved 1.3 Å away from the defect's site. At a charge of −1, with one unpaired electron and 60% of the atoms' spin on one Pd, it has 1 O at 1.97 Å and 3 N at 1.97 to 2.09 Å, where Si had 1 O at 1.62 Å and 3 N at 1.72 Å, and lies 0.5 Å off the site, and one O atom has moved 0.8 Å away from the defect's site. At a charge of 0, it has 1 O at 1.95 Å and 3 N at 1.98 Å, where Si had 1 O at 1.62 Å and 3 N at 1.72 Å, and lies 0.4 Å off the site, and one O atom has moved 0.7 Å away from the defect's site. At a charge of −4, it has 1 O at 2.07 Å, 3 N at 2.10 to 2.35 Å and 1 Si at 2.18 Å, where Si had 1 O at 1.62 Å and 3 N at 1.72 Å, and lies 0.8 Å off the site, and one O atom has moved 1.5 Å away from the defect's site.", "At a charge of −2 the defect can capture a hole from the valence-band top, which frees 3.85 eV. The atoms then move, by 1.8 amu^½ Å in mass-weighted distance, and give 0.77 eV to phonons, so the emission peaks at 3.09 eV. Of that relaxation, 0.29 eV is the correction for the cell's size, mostly for the ions' polarisation beyond it. The motion and its forces are only those within the cell. By the forces that set off that motion, the phonons' mean energy is 82 meV, and so the Huang–Rhys factor is 9.3. That makes the band 0.59 eV wide at half its height in the cold, and 0.62 eV at 300 K. The two states' parabolas cross 3.1 eV up, which is the classical barrier to capture without light. Any error in HSE06's gap passes into these energies. Stiff modes rule the phonons' mean energy, so the Huang–Rhys factor is a lower bound. This isn't the light of a transition within Pd's own d or f shells, which wasn't calculated. The hole is taken from its band's edge, though by this method it first traps itself in this crystal, by 0.26 eV, which would lower the zero-phonon line by as much. In our tests of an earlier version of this method in GaN, emission peaks were 0.15 to 0.9 eV too low, or 4 to 26% of its gap.", "At a charge of +2 at least one starting structure didn't settle, or moved atoms too far out for this cell, and is left out. Where Pd has a partly filled d or f shell, its levels are less sure, since r²SCAN misplaces such a shell. The spin isn't settled, since in the first supercell, with two unpaired electrons the charge of 0 lies only about 0.07 eV higher than with none; and with two unpaired electrons the charge of −2 lies only about 0.07 eV higher than with none. That near the valence-band top, and at so high a charge, (+2/+1) may not lie in the gap at all, given the error of the correction for the cell's size. The search stops at a charge of −4, though the defect may have room for more electrons. So a level may be missing, and the formation energy too high where the Fermi level is high.", "N₂ and O₂ are taken as no richer than at 1000 K and 1 bar, and all else is at 0 K. With the Fermi level less than 0.46 eV below the conduction-band bottom its energy is below zero, so it would form until it had pushed the Fermi level back.", "The supercell's shape and volume were held, and the strain around this Pd reaches its images, so the formation energies may be too high or too low.", "The size correction reaches 4.7 eV in the first supercell, so the energy at a charge of −3 and −4 is less sure. The level (+2/+1) lies inside r²SCAN's own valence band, and would leave the gap if it moved with that edge to HSE06's. By this method, the last hole at a charge of +2 is bound hardly more deeply, if at all, than one that traps itself in the perfect crystal, which gains 0.26 eV with its self-interaction avoided. So it may belong or pass to the host, and that charge may not be stable. Its structure at a charge of +2 and +1 isn't described here, and may differ by bonds that are broken or made. HSE06 often makes so wide a gap too narrow, by a few tenths of an eV or, in the widest, by over 2 eV, so levels may lie further from one edge or both than is given, and one just inside the true gap may be missed. The edges' error also passes into the formation energies of charged states, and of those with a shallow or localised carrier.", "The chemical potentials rest on energies at 0 K in r²SCAN, by our DFT code, of the elements, the host and any competing phases, each relaxed within its symmetry and searched for lower magnetic states in small cells. Those phases were picked from lists of known and predicted crystals by earlier calculations and learned potentials' estimates, so one may have been missed. Unmeasured cells that seem to be only the host with a little of the guest weren't counted."], "on HSE06": ["Our DFT code then relaxed the perfect cell and 13 of the defect's structures in HSE06, on the same lattice. The perfect cell's atoms hardly moved. The valence-band top and the gap of 6.60 eV are HSE06's by our DFT code for the crystal's own cell, whose atoms were relaxed likewise, but on a k-mesh and with its symmetry kept. That narrowed the gap by 0.02 eV.", "At each structure's end our DFT code searched for a lower electronic state, with the net spin free. The atoms were held in that search, so it can miss a state that is lower only once they have moved. For the states that count it found none more than 0.03 eV lower.", "At a charge of +2 the defect was also relaxed from the structure and spin that it has in DD-RSH-CAM, which gave the state that counts, whose gain on relaxing is from there. At a charge of +1 the defect was also relaxed from the structure and spin that it has in DD-RSH-CAM, which gave no clearly lower state that it holds tightly. At a charge of −2 the defect was also relaxed from the structure and spin that it has in DD-RSH-CAM, which gave no clearly lower state that it holds tightly. At a charge of −3 the defect was also relaxed from the structure and spin that it has in DD-RSH-CAM, which gave no clearly lower state that it holds tightly.", "With r²SCAN, VASP also relaxed the states that are stable or nearly so in a larger supercell, of 160 atoms whose images lie 13.2 Å apart, and corrected them likewise. That changed their energies by −0.12 eV at +2, 0.00 eV at +1, +0.09 eV at 0, +0.06 eV at −1, −0.06 eV at −2, −0.16 eV at −3 and −0.16 eV at −4. HSE06 wasn't run in that cell, and its energies at those charges are given the same changes. A still larger cell might move a level by up to as much again, either way. Any other charge takes the change of the nearest one that was repeated.", "As the Fermi level rises through the gap, the defect's charge goes from +1 to 0, then −1, then −2, then −3, then −4. (+1/0) lies 0.64 eV above the valence-band top and 5.96 eV below the conduction-band bottom. (0/−1) lies 1.81 eV above the valence-band top and 4.78 eV below the conduction-band bottom. (−1/−2) lies 3.58 eV above the valence-band top and 3.01 eV below the conduction-band bottom. (−2/−3) lies 4.99 eV above the valence-band top and 1.61 eV below the conduction-band bottom. (−3/−4) lies 5.51 eV above the valence-band top and 1.08 eV below the conduction-band bottom.", "Counting from the valence-band top, the study from r²SCAN's energies, in HSE06's gap of 6.62 eV on r²SCAN's structure, has (+2/+1) at 0.03 eV; (+1/0) at 1.08 eV; (0/−1) at 2.12 eV; (−1/−2) at 3.85 eV; (−2/−3) at 4.93 eV; (−3/−4) at 5.60 eV.", "At a charge of −2, it has 3 N at 1.95 to 2.25 Å and 1 O at 1.96 Å, where Si had 1 O at 1.62 Å and 3 N at 1.72 Å, and lies 0.6 Å off the site, and one O atom has moved 0.8 Å away from the defect's site. At a charge of −1, with one unpaired electron and 54% of the atoms' spin on one Pd, it has 1 O at 1.94 Å and 3 N at 1.95 to 2.06 Å, where Si had 1 O at 1.62 Å and 3 N at 1.72 Å, and lies 0.4 Å off the site, and one O atom has moved 0.7 Å away from the defect's site. At a charge of −3, with one unpaired electron and 63% of the atoms' spin on one Pd, it has 1 O at 2.02 Å, 3 N at 2.03 to 2.36 Å and 1 Si at 2.36 Å, where Si had 1 O at 1.62 Å and 3 N at 1.72 Å, and lies 0.7 Å off the site, and one O atom has moved 1.2 Å away from the defect's site. At a charge of 0, it has 1 O at 1.92 Å and 3 N at 1.95 Å, where Si had 1 O at 1.62 Å and 3 N at 1.72 Å, and lies 0.4 Å off the site. At a charge of −4, it has 1 O at 2.06 Å, 3 N at 2.09 to 2.35 Å and 1 Si at 2.16 Å, where Si had 1 O at 1.62 Å and 3 N at 1.72 Å, and lies 0.8 Å off the site, and one O atom has moved 1.5 Å away from the defect's site.", "The defect's own relaxation in HSE06 gained 0.19 eV at +2, 0.06 eV at +1, 0.05 eV at 0, 0.03 eV at −1, 0.04 eV at −2, 0.05 eV at −3 and 0.01 eV at −4.", "At a charge of −2 the defect can capture a hole from the valence-band top, which frees 3.58 eV. The atoms then move, by 1.8 amu^½ Å in mass-weighted distance, and give 0.80 eV to phonons, so the emission peaks at 2.78 eV. Of that relaxation, 0.29 eV is the correction for the cell's size, mostly for the ions' polarisation beyond it. The motion and its forces are only those within the cell. By the forces that set off that motion, the phonons' mean energy is 87 meV, and so the Huang–Rhys factor is 9.2. That makes the band 0.62 eV wide at half its height in the cold, and 0.65 eV at 300 K. The two states' parabolas cross 2.4 eV up, which is the classical barrier to capture without light. Any error in HSE06's gap passes into these energies. Stiff modes rule the phonons' mean energy, so the Huang–Rhys factor is a lower bound. This isn't the light of a transition within Pd's own d or f shells, which wasn't calculated. This hybrid's light, as it's calculated here, wasn't checked against measurement.", "At a charge of +2 at least one starting structure didn't settle, or moved atoms too far out for this cell, and is left out. Where Pd has a partly filled d or f shell, its levels are less sure, since its starting structures and spins come from semilocal functionals, and a hybrid too can misplace such a shell. The search stops at a charge of −4, though the defect may have room for more electrons. So a level may be missing where the Fermi level is high.", "HSE06 often makes so wide a gap too narrow, by a few tenths of an eV or, in the widest, by over 2 eV, so levels may lie further from one edge or both than is given, and one just inside the true gap may be missed.", "The search can miss holes that are trapped on separate anions, and the hybrid was given a further start for them only where its notes say so, on one choice of atoms. So a state with several holes may lie lower than any here, by some tenths of an eV or more, which would move or add levels on the valence band's side."], "on DD-RSH-CAM": ["Our DFT code then relaxed the perfect cell and twelve of the defect's structures in DD-RSH-CAM, on the same lattice. The perfect cell's atoms moved by up to 0.09 Å, which gained 0.27 eV, and the defect's structures were given the same moves beforehand. The valence-band top and the gap of 8.13 eV are DD-RSH-CAM's by our DFT code for the crystal's own cell, whose atoms were relaxed likewise, but on a k-mesh and with its symmetry kept. That narrowed the gap by 0.09 eV. DD-RSH-CAM's share of exact exchange falls from 100% at short range to 31% at long range, which is the inverse of the crystal's electronic permittivity, and is half way between at 0.3 Å.", "At each structure's end our DFT code searched for a lower electronic state, with the net spin free. The atoms were held in that search, so it can miss a state that is lower only once they have moved. At a charge of +2 the state that counts is that search's, with opposed moments and no net spin, and lies 1.18 eV below the state with no net spin from which the search began, which is part of its gain on relaxing.", "At a charge of +1 the defect was also relaxed from the structure and spin that it has in HSE06, which gave no clearly lower state that it holds tightly. At a charge of −2 the defect was also relaxed from the structure and spin that it has in HSE06, which gave no clearly lower state that it holds tightly. At a charge of −3 the defect was also relaxed from the structure and spin that it has in HSE06, which gave no clearly lower state that it holds tightly.", "With r²SCAN, VASP also relaxed the states that are stable or nearly so in a larger supercell, of 160 atoms whose images lie 13.2 Å apart, and corrected them likewise. That changed their energies by −0.12 eV at +2, 0.00 eV at +1, +0.09 eV at 0, +0.06 eV at −1, −0.06 eV at −2, −0.16 eV at −3 and −0.16 eV at −4. DD-RSH-CAM wasn't run in that cell, and its energies at those charges are given the same changes. A still larger cell might move a level by up to as much again, either way. Any other charge takes the change of the nearest one that was repeated.", "As the Fermi level rises through the gap, the defect's charge goes from +2 to +1, then 0, then −1, then −2, then −3, then −4. (+2/+1) lies 0.78 eV above the valence-band top and 7.35 eV below the conduction-band bottom. (+1/0) lies 1.45 eV above the valence-band top and 6.67 eV below the conduction-band bottom. (0/−1) lies 2.47 eV above the valence-band top and 5.66 eV below the conduction-band bottom. (−1/−2) lies 4.28 eV above the valence-band top and 3.85 eV below the conduction-band bottom. (−2/−3) lies 6.41 eV above the valence-band top and 1.72 eV below the conduction-band bottom. (−3/−4) lies 6.66 eV above the valence-band top and 1.47 eV below the conduction-band bottom.", "Counting from the valence-band top, the study from r²SCAN's energies, in HSE06's gap of 6.6 eV, has (+2/+1) at 0.03 eV; (+1/0) at 1.08 eV; (0/−1) at 2.12 eV; (−1/−2) at 3.85 eV; (−2/−3) at 4.93 eV; (−3/−4) at 5.60 eV. That puts (+2/+1) 6.59 eV, (+1/0) 5.54 eV, (0/−1) 4.50 eV, (−1/−2) 2.76 eV, (−2/−3) 1.68 eV and (−3/−4) 1.01 eV below HSE06's conduction-band bottom.", "At a charge of −2, with two unpaired electrons and 71% of the atoms' spin on one Pd, it has 1 O at 2.01 Å and 3 N at 2.04 to 2.11 Å, where Si had 1 O at 1.61 Å and 3 N at 1.72 Å, and lies 0.4 Å off the site, and one O atom has moved 0.9 Å away from the defect's site. At a charge of −1, with one unpaired electron and 57% of the atoms' spin on one Pd, it has 1 O at 1.92 Å and 3 N at 1.94 to 2.05 Å, where Si had 1 O at 1.61 Å and 3 N at 1.72 Å, and lies 0.4 Å off the site, and one O atom has moved 0.7 Å away from the defect's site. At a charge of −3, with one unpaired electron and 77% of the atoms' spin on one Pd, it has 1 O at 2.03 Å and 3 N at 2.04 to 2.41 Å, where Si had 1 O at 1.61 Å and 3 N at 1.72 Å, and lies 0.7 Å off the site, and one O atom has moved 1.1 Å away from the defect's site. At a charge of 0, it has 1 O at 1.91 Å and 3 N at 1.94 Å, where Si had 1 O at 1.61 Å and 3 N at 1.72 Å, and lies 0.3 Å off the site. At a charge of −4, it has 1 O at 2.03 Å, 3 N at 2.10 to 2.38 Å and 1 Si at 2.18 Å, where Si had 1 O at 1.61 Å and 3 N at 1.72 Å, and lies 0.8 Å off the site, and one O atom has moved 1.5 Å away from the defect's site.", "The defect's own relaxation in DD-RSH-CAM gained 1.35 eV at +2, 0.26 eV at +1, 0.10 eV at 0, 0.07 eV at −1, 0.09 eV at −2, 0.26 eV at −3 and 0.09 eV at −4.", "At a charge of −2 the defect can capture a hole from the valence-band top, which frees 4.28 eV. The atoms then move, by 1.8 amu^½ Å in mass-weighted distance, and give 0.90 eV to phonons, so the emission peaks at 3.38 eV. Of that relaxation, 0.29 eV is the correction for the cell's size, mostly for the ions' polarisation beyond it. The motion and its forces are only those within the cell. By the forces that set off that motion, the phonons' mean energy is 99 meV, and so the Huang–Rhys factor is 9.1. That makes the band 0.70 eV wide at half its height in the cold, and 0.72 eV at 300 K. The two states' parabolas cross 3.2 eV up, which is the classical barrier to capture without light. Any error in DD-RSH-CAM's gap passes into these energies. Stiff modes rule the phonons' mean energy, so the Huang–Rhys factor is a lower bound. This isn't the light of a transition within Pd's own d or f shells, which wasn't calculated. This hybrid's light, as it's calculated here, wasn't checked against measurement.", "At a charge of +2 at least one starting structure didn't settle, or moved atoms too far out for this cell, and is left out. Where Pd has a partly filled d or f shell, its levels are less sure, since its starting structures and spins come from semilocal functionals, and a hybrid too can misplace such a shell. The search stops at a charge of −4, though the defect may have room for more electrons. So a level may be missing where the Fermi level is high.", "In the study in r²SCAN, the last hole at a charge of +2 is bound hardly more deeply, if at all, than one that traps itself in the perfect crystal, which gains 0.26 eV with its self-interaction avoided. So it may belong or pass to the host, and that charge may not be stable. In our tests on oxides of Zn, Cd or main-group metals, DD-RSH-CAM's gap was usually wider than the measured one, in nine of them by 0.7 eV on average. So this gap may be too wide, and levels may lie nearer one edge or both than is given.", "The search can miss holes that are trapped on separate anions, and the hybrid was given a further start for them only where its notes say so, on one choice of atoms. So a state with several holes may lie lower than any here, by some tenths of an eV or more, which would move or add levels on the valence band's side."]}, "run_times": ["HSE06 single point, with a search for lower states, in our DFT code, 2 runs (80 atoms): 199 to 609 s each on 8 vCPUs (AMD EPYC, Intel Xeon).", "HSE06 relaxation, with a search for lower states, in our DFT code, 14 runs (80 atoms): 94 to 1,073 s each on 8 vCPUs (AMD EPYC, Intel Xeon).", "HSE06 band edges of the host in our DFT code (10 atoms): 11 s on 16 vCPUs (AMD EPYC).", "HSE06 relaxation of the host's own cell in our DFT code (10 atoms): 100 s on 8 vCPUs (Intel Xeon).", "HSE06 band edges of the host in our DFT code (10 atoms): 27 s on 8 vCPUs (Intel Xeon).", "DD-RSH-CAM single point, with a search for lower states, in our DFT code, 2 runs (80 atoms): 254 to 1,317 s each on 8 vCPUs (AMD EPYC).", "DD-RSH-CAM relaxation, with a search for lower states, in our DFT code, 13 runs (80 atoms): 207 to 3,430 s each on 8 vCPUs (AMD EPYC, Intel Xeon).", "DD-RSH-CAM band edges of the host in our DFT code (10 atoms): 16 s on 16 vCPUs (AMD EPYC).", "DD-RSH-CAM relaxation of the host's own cell in our DFT code (10 atoms): 52 s on 8 vCPUs (AMD EPYC).", "DD-RSH-CAM band edges of the host in our DFT code (10 atoms): 79 s on 8 vCPUs (Intel Xeon).", "HSE06 single point of a reference in our DFT code, 2 runs (1 to 2 atoms): 11 to 21 s each on 8 vCPUs (AMD EPYC).", "r²SCAN single point, with a search for lower states, in our DFT code, 8 runs (80 atoms): 37 to 389 s each on 8 vCPUs (AMD EPYC, Intel Xeon).", "r²SCAN single point of a reference in our DFT code, 2 runs (1 to 2 atoms): 3 s each on 8 vCPUs (AMD EPYC).", "G₀W₀ of the host in our DFT code (10 atoms): 10 s on 16 vCPUs (AMD EPYC).", "G₀W₀ of a doped supercell in our DFT code, 4 runs (80 atoms): 45 to 125 s each on 16 vCPUs (AMD EPYC)."]}